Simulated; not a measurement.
{"formula": "BaCa3Rh", "space_group": "Pm-3m", "property": "relaxed structure and formation energy", "method": {"name": "r²SCAN", "program": "dft", "known_error": "On alloys and other crystals with few anions or none in our tests, it missed measured formation enthalpies by 0.05 eV per atom and volumes by 1.5% on average. Its competing phases and elements may have used any of our builds. Put on one zero, their energies agreed within 0.13 meV per atom in nine of ten, but about one magnetic run in fifty ended in another state."}, "notes": ["A learned potential took the relaxation's first steps, and DFT finished it. No distortion of lower symmetry was looked for, except any that an order of spins or orbitals brings, so the crystal may be unstable against one.", "The hull is built from a list of measured and predicted phases of these elements, in the same method. Most of those were relaxed by a learned potential and then loosely by DFT, which in a few left the potential's cell as it was.", "In our tests the cohesive energies of 22 transition metals missed by 0.4 eV per atom on average, and a compound carries its elements' errors in proportion.", "The states at the Fermi level are averaged over about 0.1 eV.", "The formation energy is relative to bcc Ba, fcc Ca and fcc Rh.", "Our list of phases has no other structure of this formula, so none was compared.", "r²SCAN can give a metal moments that are too large, or that the real one lacks, and can choose the wrong order."], "caution": "Some of these results are doubtful; see the notes after them.", "structure": {"cell": {"a": 5.694}, "sites": [["Ba", "1a", 0, 0, 0], ["Ca", "3c", 0, 0.5, 0.5], ["Rh", "1b", 0.5, 0.5, 0.5]], "relaxed_in": "r²SCAN", "before_relaxation": {"source": "a calculated one from the Alexandria database", "space_group": "Pm-3m", "cell": {"a": 5.691}, "sites": [["Ba", "1a", 0, 0, 0], ["Ca", "3c", 0, 0.5, 0.5], ["Rh", "1b", 0.5, 0.5, 0.5]]}}, "values": {"formation_energy_eV_per_atom": -0.225, "energy_above_hull_meV_per_atom": 20, "cohesive_energy_eV_per_atom": 2.97, "band_gap_eV": 0.0, "states_at_fermi_level_per_eV_per_atom": 0.52, "unenhanced_sommerfeld_coefficient_mJ_per_K2_per_mol_of_atoms": 1.23, "density_g_per_cm3": 3.24, "volume_Å3_per_atom": 36.93, "magnetic_order": "antiferromagnetic", "kind_of_order_is_decided_in_this_method": true, "net_moment_μB_per_formula_unit": 0.0, "dimensions_of_bonding": 3, "is_polar": false, "nearest_neighbours_Å": {"Ca–Rh": 2.85, "Ba–Ca": 4.03}, "neighbours": {"Ba": "12 Ca at 4.03 Å [cuboctahedron]", "Ca": "2 Rh at 2.85 Å (180° apart), 4 Ba at 4.03 Å and 8 Ca at 4.03 Å", "Rh": "6 Ca at 2.85 Å [octahedron]"}, "lowest_mixture_of_other_formulas": [{"formula": "Ca3Rh", "space_group": "Pnma", "share_of_atoms": 0.467, "formation_energy_eV_per_atom": -0.305, "structure_is_by_analogy": true}, {"formula": "Ca5Rh", "space_group": "Pnma", "share_of_atoms": 0.3, "formation_energy_eV_per_atom": -0.215, "structure_is_from": "the Materials Project"}, {"formula": "Ba6Rh", "space_group": "Pnma", "share_of_atoms": 0.233, "formation_energy_eV_per_atom": -0.163, "structure_is_from": "Alexandria"}], "energy_above_that_mixture_meV_per_atom": 20}, "notes_on_the_results": {"notes": ["In its magnetic order, a distortion shifts atoms by up to 0.03 Å, which is averaged out in the structure that is given."]}, "run_times": {"relaxation_and_ground_state": ["The learned potential PET-MAD, first guess at the structure, which DFT may not use (5 atoms): 11 s on 4 vCPUs (AMD EPYC).", "r²SCAN single point, 6 runs: from 7 s (5 atoms, 256 k-points, light settings) to 76 s (10 atoms, 128 k-points, spin-polarised, light settings) on 4 vCPUs (Intel Xeon), summing to 2.9 min.", "r²SCAN single point, 2 runs (20 atoms, 64 k-points, spin-polarised, light settings): 11 to 53 s each on 16 vCPUs.", "r²SCAN relaxation (5 atoms, 256 k-points, spin-polarised, 4 steps): 21 s on 4 vCPUs (Intel Xeon).", "r²SCAN relaxation, 4 runs (spin-polarised, 4 steps): from 8 s (5 atoms, 500 k-points) to 88 s (20 atoms, 256 k-points) on 16 vCPUs, summing to 2.0 min.", "r²SCAN single point with band energies (20 atoms, 256 k-points, bands at 40 k-points, spin-polarised): 77 s on 16 vCPUs (AMD EPYC).", "Together these used 84 vCPU-minutes."]}}